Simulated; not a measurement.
{"formula": "MnB2S4O16", "space_group": "P2_1/c", "property": "lattice thermal conductivity", "of": {"temperature_K": 300}, "method": {"name": "the phonons' Boltzmann equation with three-phonon, four-phonon and isotope scattering but none by spins, and wave-like tunnelling between branches, on forces from r²SCAN+U", "program": "The DFT code, phono3py 4.13 and FourPhonon 1.3, with our own scripts for the force constants", "known_error": "In our tests near 300 K, some in PBEsol, crystals that were too anharmonic for this method or had imaginary modes came out at 0.3 to 4 times the measured value."}, "notes": ["The crystal is taken as perfectly ordered, and any mixing of its elements on one kind of site, as in a solid solution, would usually lower the conductivity, and greatly if their masses differ widely.", "The forces are those of the antiferromagnetic state that was calculated, at 0 K. Heat that the spins carry is left out, and so is their scattering of phonons. That scattering would lower the lattice's part, above all where the spins are disordered. In our test at 300 K, MnF₂, MnO and MnTe, and NiO and Fe₂O₃ with a U, came out at 0.7 to 1.4 times their measured conductivities, but Cr₂O₃ at 3.4 times.", "An element's sites are numbered in the order in which the structure lists them.", "Wavevectors q are in the reciprocal axes of the conventional cell.", "The remaining notes are on the crystal's structure and ground state.", "In our tests on oxides of divalent Mn or Ni, the gap in r²SCAN with a U was mostly too narrow, by up to 1.8 eV.", "r²SCAN+U can choose the wrong magnetic order, or give one to a crystal that really has none."], "caution": "Some of these results are doubtful; see the notes after them.", "values": {"conductivity_W_per_m_K": null}, "structure": {"cell": {"a": 8.148, "b": 7.937, "c": 9.979, "beta": 119.12}, "sites": [["Mn", "2a", 0, 0, 0], ["B", "4e", 0.2792, 0.025, 0.6395], ["S", "4e", 0.0415, 0.5866, 0.8552], ["S", "4e", 0.4384, 0.1696, 0.1509], ["O", "4e", 0.0411, 0.744, 0.9264], ["O", "4e", 0.0671, 0.5965, 0.723], ["O", "4e", 0.1395, 0.512, 0.1907], ["O", "4e", 0.1935, 0.0311, 0.4698], ["O", "4e", 0.2928, 0.042, 0.0824], ["O", "4e", 0.3589, 0.1869, 0.7051], ["O", "4e", 0.4144, 0.6103, 0.1889], ["O", "4e", 0.4798, 0.7262, 0.4381]], "relaxed_in": "r²SCAN+U (U = 1.7 eV on Mn)", "starting_structure": "a calculated one from the Open Quantum Materials Database"}, "ground_state": {"method": "r²SCAN+U", "program": "dft", "energy_above_hull_meV_per_atom": 0, "magnetic_order": "antiferromagnetic"}, "notes_on_the_results": {"notes": ["The conductivity isn't settled, since the calculation gives its phonons a mean width of 9.3% of their frequencies, which is too wide for the method, whose limit is 8%. That width may be the method's error, since the crystal has stiff bonds, with phonons up to 1402 cm⁻¹, and where such bonds swing, as in a molecular ion, this method can overstate four-phonon scattering. Without four-phonon scattering, whose calculated rates are unsure once they are so high, the mean width would be 2.6%. The fitted force constants give no imaginary phonon.", "The solution itself came to 1.06 W/(m K), as a mean over directions. That and the figures below may be far off, and count as no values. In our tests, crystals that were too anharmonic mostly came out at 0.4 to 0.9 times their measured conductivities, but CuI at 4 times. The force constants were fitted to the forces in 70 randomly displaced supercells, with Born charges found by perturbation theory with PBEsol+U, on the crystal as relaxed in that, with a U of 3.9 eV on Mn.", "By direction, the solution came to 1.14 W/(m K) along a, 0.97 along b and 0.70 along c, and its principal values are 0.65, 0.97 and 1.55. The lowest lies 13° from c.", "The heat capacity is 1.97 MJ/(m³ K). In displacements as large as classical thermal motion's, the cubic forces are 13% of the harmonic ones. The strongest bonds set that figure, which says little of a loosely held atom. Over all the modes, most of which carry little heat, the phonons' widths are on average 9.3% of their frequencies, and would be 2.6% without four-phonon scattering. Four-phonon collisions make 39% of the scattering of those that carry the heat.", "Half of the heat is carried by phonons below 60 cm⁻¹, and nine tenths below 612, in a spectrum that reaches 1402 and whose widest gap runs from 716 to 839. Half is carried by free paths of over 2.3 nm, in modes that hold 1.6% of the heat capacity. Half is carried by phonons that are faster than 2.1 km/s, and half by those that live longer than 1.4 ps. These medians follow whichever modes still carry the heat, so more scattering can raise them. Those figures are of the mean over directions. In the worst one, half of the heat is carried by modes that hold 0.23% of the heat capacity, and the carriers' velocities have a median component that way of 1.8 km/s, and their lifetimes a median of 2.6 ps. In the best, those are 2.7%, 1.5 km/s and 0.94 ps.", "By frequency, in steps of 100 cm⁻¹ from zero, the shares of the heat are 58, 11, 5, 3, 3, 7 and 9%, with 4% above 700. By branch, counted from the lowest at each wavevector, the first 6 carry 21, 21, 6, 1, 1 and 1%, and the other 132 together 48%.", "These are the 8 modes with the largest shares of the heat on this mesh of 75 wavevectors, each with its number of equivalent wavevectors, its frequency, speed and lifetime, and their joint share: branch 1 at q = (0, 1/5, 0), ×2, 20 cm⁻¹, 2.3 km/s, 17 ps, 5.4%; branch 2 at q = (1/5, 1/5, −1/3), ×4, 46 cm⁻¹, 2.8 km/s, 4.2 ps, 4.3%; branch 2 at q = (0, 1/5, 1/3), ×4, 48 cm⁻¹, 2.4 km/s, 5.5 ps, 4.0%; branch 1 at q = (0, 0, 1/3), ×2, 35 cm⁻¹, 2.6 km/s, 5.7 ps, 3.3%; branch 2 at q = (1/5, 1/5, 0), ×4, 38 cm⁻¹, 2.8 km/s, 3.5 ps, 3.2%; branch 1 at q = (1/5, 1/5, −1/3), ×4, 28 cm⁻¹, 3.0 km/s, 2.3 ps, 2.9%; branch 2 at q = (0, 1/5, 0), ×2, 28 cm⁻¹, 3.0 km/s, 5.3 ps, 2.8%; branch 1 at q = (1/5, 1/5, 0), ×4, 26 cm⁻¹, 2.3 km/s, 4.4 ps, 2.7%. The modes nearest Γ also stand for the longer waves that the mesh misses, so their shares, and those of the lowest frequencies, depend on the mesh. The four-phonon rates are sampled at random, so the lifetime and share of a mode that is scattered mostly that way can be far off.", "It would be 53% higher without four-phonon scattering, 1% higher with one isotope of each element, and the same by relaxation times. Tunnelling between modes gives 54% of it, or 0.57 W/(m K), which is left out of the shares of the heat above. Our own correction for the longest sound waves, which phono3py's mesh samples poorly, gives 7% of the conductivity. In grains of 100 nm, whose walls scatter every phonon, it is 1.02 W/(m K), or 96% as much. That includes 0.57 W/(m K) of tunnelling, which was calculated again with the walls' scattering added to the modes' widths. Of the heat in those grains, tunnelling aside, half is carried below 78 cm⁻¹ and nine tenths below 615, and the lowest three branches carry 45%. With tunnelling, the conductivity within such a grain is 1.12 W/(m K) along a, 0.92 along b and 0.67 along c. Tunnelling isn't calculated again for the mean values without four-phonon scattering and with one isotope of each element, but is held at 0.57 W/(m K).", "By the fitted force constants, the lowest optical mode at Γ is 54 cm⁻¹, with 72% of its kinetic energy on O (21% on O5 and 17% on O2) and 24% on S (18% on S2); and the lowest mode of the waves that double the cell, at q = (1/2, 0, 0), is 38 cm⁻¹, moving the atoms mostly along b, with 60% of its kinetic energy on O (13% on O8 and 12% on O7) and 28% on S (23% on S2). Under 40 cm⁻¹ the fit can be off by tens of cm⁻¹, and can hide a weak instability. A mode can be low because its atoms are heavy, so these shares needn't show which atom is held most loosely.", "At 300 K its phonons are strongly damped. Heat then also shifts their frequencies, which is left out, and can change the value by a third or more. The widths and the four-phonon share may be too high, and the conductivity too low, since the crystal has stiff bonds, with phonons up to 1402 cm⁻¹, and where such bonds swing, as in a molecular ion, this method can overstate four-phonon scattering.", "A separate calculation of its harmonic spectrum, by frozen waves, found no imaginary mode at its own wavevectors."]}, "run_times": {"this_property": ["Drawing of randomly displaced supercells: 6 s on 4 vCPUs (AMD EPYC).", "r²SCAN+U single point, 74 runs (spin-polarised): from 23 s (138 atoms, 2 k-points) to 2.3 min (230 atoms, 4 k-points) on 16 vCPUs (Intel Xeon), summing to 80 min.", "PBEsol+U single point, 2 runs (46 atoms, spin-polarised): 11 s (3×3×3 k-mesh) and 89 s (72 k-points) on 16 vCPUs.", "PBEsol+U relaxation (46 atoms, 3×3×3 k-mesh, spin-polarised, 9 steps): 1.8 min on 16 vCPUs (Intel Xeon).", "PBEsol+U single point with band energies, 2 runs (46 atoms, 72 k-points, spin-polarised): 49 s (bands at 81 k-points) and 92 s (bands at 29 k-points) on 16 vCPUs.", "PBEsol+U DFPT permittivity and Born charges with their ground state (46 atoms, 3×3×3 k-mesh, further k-points of its own for the field's response, spin-polarised): 2.5 min on 16 vCPUs (Intel Xeon).", "phono3py and FourPhonon, phonon Boltzmann transport with three-phonon scattering and randomly sampled four-phonon processes, after a fit of force constants to given forces (46 atoms, 75 three-phonon q-points): 20 min on 16 vCPUs (AMD EPYC).", "Together these used 29 vCPU-hours."]}}